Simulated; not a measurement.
{"formula": "Sc3Ag3Au2", "space_group": "P-62m", "property": "relaxed structure and formation energy", "method": {"name": "r²SCAN", "program": "our DFT code", "known_error": "On alloys and other crystals with few anions or none in our tests, it missed measured formation enthalpies by 0.05 eV per atom and volumes by 1.5% on average. Its competing phases and elements may have used any of our builds. Put on one zero, their energies agreed within 0.13 meV per atom in nine of ten, but about one magnetic run in fifty ended in another state."}, "notes": ["A learned potential took the relaxation's first steps, and DFT finished it. No distortion of lower symmetry was looked for, except any that an order of spins or orbitals brings, so the crystal may be unstable against one.", "The values with spin–orbit coupling rest on a further run, with no atom moved. All the others leave it out. In our tests on six compounds, our DFT code and VASP differed by 0.01 eV per atom on average in the coupling's effect on the formation energy.", "The hull is built from a list of measured and predicted phases of these elements, in the same method. Most of those were relaxed by a learned potential and then loosely by DFT, which in a few left the potential's cell as it was.", "In our tests the cohesive energies of 22 transition metals missed by 0.4 eV per atom on average, and a compound carries its elements' errors in proportion.", "The states at the Fermi level are averaged over about 0.1 eV.", "The formation energy is relative to hcp Sc (ferromagnetic in r²SCAN, unlike the real metal; the moments lower that metal by about 40 meV per Sc atom), fcc Ag and fcc Au.", "Our list of phases has no other structure of this formula, so none was compared."], "values": {"formation_energy_eV_per_atom": -0.502, "energy_above_hull_meV_per_atom": 55, "cohesive_energy_eV_per_atom": 3.94, "band_gap_eV": 0.0, "states_at_fermi_level_per_eV_per_atom": 0.54, "unenhanced_sommerfeld_coefficient_mJ_per_K2_per_mol_of_atoms": 1.27, "density_g_per_cm3": 9.03, "volume_Å3_per_atom": 19.6, "magnetic_order": "none", "formation_energy_with_spin_orbit_eV_per_atom": -0.528, "band_gap_with_spin_orbit_eV": 0.0, "states_at_fermi_level_with_spin_orbit_per_eV_per_atom": 0.5, "dimensions_of_bonding": 3, "is_polar": false, "nearest_neighbours_Å": {"Sc–Au": 2.79, "Ag–Ag": 2.86}, "neighbours": {"Sc": "4 Au at 2.79 Å, 6 Ag (4 at 3.09 and 2 at 3.18 Å) and 2 Sc at 3.37 Å", "Ag": "4 Ag (2 at 2.86 and 2 at 3.37 Å), 2 Au at 2.92 Å and 6 Sc (4 at 3.09 and 2 at 3.18 Å)", "Au": "6 Sc at 2.79 Å and 3 Ag at 2.92 Å"}, "shortest_distances_of_other_pairs_Å": {"Au–Au": 3.37}, "lowest_mixture_of_other_formulas": [{"formula": "Sc2Ag3Au", "space_group": "P4mm", "share_of_atoms": 0.75, "formation_energy_eV_per_atom": -0.457, "structure_is_from": "OQMD"}, {"formula": "ScAu", "space_group": "Cmcm", "share_of_atoms": 0.25, "formation_energy_eV_per_atom": -0.86, "structure_is_by_analogy": true}], "energy_above_that_mixture_meV_per_atom": 55}, "structure": {"cell": {"a": 7.324, "c": 3.375}, "sites": [["Sc", "3f", 0.4071, 0, 0], ["Ag", "3g", 0.7746, 0, 0.5], ["Au", "2d", "1/3", "2/3", 0.5]], "relaxed_in": "r²SCAN", "before_relaxation": {"source": "a calculated one from the Alexandria database", "space_group": "P-62m", "cell": {"a": 7.365, "c": 3.414}, "sites": [["Sc", "3f", 0.4059, 0, 0], ["Ag", "3g", 0.7738, 0, 0.5], ["Au", "2d", "1/3", "2/3", 0.5]]}}, "notes_on_the_results": {"notes": ["The ScAu in the mixture lies 5 meV per atom below a measured form, which is in space group Pm-3m (COD 1510291).", "No lower state came from starting with parallel or opposed spins."]}, "run_times": {"relaxation_and_ground_state": ["The learned potential PET-MAD, first guess at the structure, which DFT may not use (8 atoms): 10 s on 4 vCPUs (AMD EPYC).", "Our DFT code, r²SCAN single point, 11 runs: from 9 s (8 atoms, 275 k-points, light settings) to 37 s (16 atoms, 150 k-points, spin-polarised, light settings) on 4 vCPUs (AMD EPYC), summing to 3.1 min.", "Our DFT code, r²SCAN single point, 3 runs (16 atoms, spin-polarised, light settings): from 27 s (216 k-points) to 35 s (198 k-points) on 16 vCPUs (AMD EPYC), summing to 90 s.", "Our DFT code, r²SCAN relaxation (8 atoms, 275 k-points, 4 steps): 18 s on 4 vCPUs (AMD EPYC).", "Our DFT code, r²SCAN relaxation (8 atoms, 735 k-points, 4 steps): 13 s on 16 vCPUs (AMD EPYC).", "Our DFT code, r²SCAN single point with band energies (8 atoms, 324 k-points, bands at 140 k-points): 26 s on 4 vCPUs (AMD EPYC).", "Our DFT code, r²SCAN single point with density of states (8 atoms, 144 k-points, 1,152-point k-mesh for the density of states): 17 s on 4 vCPUs (AMD EPYC).", "Our DFT code, r²SCAN+SOC single point with density of states (8 atoms, 144 k-points, 1,152-point k-mesh for the density of states): 21 s on 16 vCPUs (AMD EPYC).", "Together these used 50 vCPU-minutes."]}}